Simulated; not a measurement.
{"formula": "CuNb(PO4)2", "space_group": "P2_1/m", "property": "effective masses", "method": {"name": "r²SCAN without spin–orbit coupling or phonons, as the bare bands' conductivity masses, averaged over each edge's carriers at 300 K", "program": "The DFT code and BoltzTraP2 26.3.1"}, "notes": ["A carrier's mass is the harmonic mean over directions.", "The distance to the next band is the least at one k-point, among the states within 0.1 eV of the edge.", "Values are capped at 50 mₑ. A heavier mass is only rough, and the interpolation's noise can make it far too light.", "Coordinates of k are in the reciprocal axes of the conventional cell.", "The remaining notes are on the crystal's structure and ground state.", "r²SCAN binds monovalent Cu in oxides too weakly against divalent Cu and the metal, by about 0.1 eV for each Cu atom in our test against measurement. So it makes Cu₂O unstable against CuO and Cu, though the real one is stable.", "r²SCAN puts Cu's and Ag's filled d levels too high, so such a compound's gap is typically 0.8 to 1.5 eV too narrow, and can close."], "caution": "Some of these results are doubtful; see the notes after them.", "structure": {"cell": {"a": 5.084, "b": 6.066, "c": 9.728, "beta": 91.79}, "sites": [["Cu", "2e", 0.0981, 0.25, 0.215], ["Nb", "2e", 0.4228, 0.25, 0.7249], ["P", "2e", 0.5772, 0.25, 0.4063], ["P", "2e", 0.8458, 0.25, 0.9072], ["O", "2e", 0.1212, 0.25, 0.8439], ["O", "2e", 0.2838, 0.25, 0.3878], ["O", "2e", 0.649, 0.25, 0.563], ["O", "2e", 0.8623, 0.25, 0.0594], ["O", "4f", 0.2909, 0.5432, 0.6572], ["O", "4f", 0.3223, 0.5582, 0.1593]], "relaxed_in": "r²SCAN", "starting_structure": "a calculated one from the Alexandria database"}, "values": {"electron_mass_mₑ": 7.5, "electron_masses_by_direction_mₑ": {"normal to the bc plane": 3.8, "along b": 14, "along c": 17}, "electron_density_of_states_mass_mₑ": 9.7, "effective_density_of_conduction_states_at_300_K_per_cm3": 7.5e+20, "conduction_bottom_at": "zone-boundary point k = (0.5, 0, −0.5)", "distance_to_the_next_conduction_band_eV": 0.0, "hole_mass_mₑ": 4.1, "hole_masses_by_direction_mₑ": {"along b": 1.7, "along a": 6.7, "along c": "over 50"}, "hole_density_of_states_mass_mₑ": 8.1, "effective_density_of_valence_states_at_300_K_per_cm3": 5.8e+20, "valence_top_at": "near k = (0.02, 0.47, 0.46)", "distance_to_the_next_valence_band_eV": 0.0}, "ground_state": {"method": "r²SCAN", "program": "dft", "energy_above_hull_meV_per_atom": 81, "magnetic_order": "none"}, "notes_on_the_results": {"notes": ["Holes, whose edge lies at a point near k = (0.02, 0.47, 0.46): 1.72 mₑ along b, 6.72 along a and 120 along c, with a harmonic mean of 4.06. Their density-of-states mass, with all bands and valleys, is 8.07 mₑ. At the edge's own wavevector, the next band lies 0.01 eV lower. Among the states within 0.1 eV of the edge, that vertical distance falls to zero.", "The gap of these bands, 0.48 eV, is well under HSE06's with spin–orbit coupling, 1.18, so their edges may be other states than the real ones, or have other shapes."], "on_the_method": {"known_error": "We have no test on bands as narrow as its electrons' and holes', whose masses depend strongly on the functional, and whose real carriers often hop as small polarons."}}, "run_times": {"this_property": ["r²SCAN single point with band energies, 6 runs (24 atoms, 72 k-points): from 8 s (bands at 57 k-points) to 40 s (bands at 320 k-points) on 16 vCPUs (AMD EPYC), summing to 2.7 min.", "BoltzTraP2, band interpolation and Boltzmann transport (24 atoms, 7 bands, 562 irreducible k-points): 7 s on 4 vCPUs (AMD EPYC).", "Together these used 44 vCPU-minutes."]}}